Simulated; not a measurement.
{"formula": "Cs2PdBi2", "space_group": "Cmcm", "property": "refractive index and optical absorption", "method": {"name": "r²SCAN+rVV10 by independent particles, moved to HSE06's gap, without excitons, local fields, phonons or spin–orbit coupling", "program": "dft", "known_error": "In our tests on 54 crystals with direct gaps over 1.2 eV, it missed the refractive index measured below the gap by 3% on average, while Abbe numbers were about a quarter too high, and absorption near the edge was often only half the measured."}, "notes": ["If p, d or f levels of Bi form a band edge, spin–orbit coupling mixes them, which can shrink the spread between polarisations.", "The onsets share the error of HSE06's gap. In our tests on nine compounds of Pd, Pt or Ir without moments, none an oxide, fluoride or chloride, HSE06 missed the measured gap by 0.3 eV on average, either way.", "Coordinates of k are in the reciprocal axes of the conventional cell."], "caution": "Some of these results are doubtful; see the notes after them.", "structure": {"cell": {"a": 7.584, "b": 15.172, "c": 6.929}, "sites": [["Cs", "4c", 0, 0.1933, 0.25], ["Cs", "4c", 0, 0.6081, 0.25], ["Pd", "4a", 0, 0, 0], ["Bi", "8g", 0.195, 0.8986, 0.25]], "relaxed_in": "r²SCAN+rVV10", "starting_structure": "a calculated one from the Materials Project"}, "values": {"refractive_index_at_long_wavelengths": 3.24, "electronic_permittivity": 10.5, "refractive_index_at_589_nm": 3.15, "refractive_index_at_589_nm_by_polarisation": {"along a": 3.0, "along b": 3.36, "along c": 3.15}, "birefringence_at_long_wavelengths": 0.409, "birefringence_at_589_nm": 0.36, "abbe_number": null, "onset_of_direct_absorption_at_1_per_μm_eV": 1.3, "onset_above_band_gap_eV": 0.28, "onset_of_direct_absorption_at_10_per_μm_eV": 1.36, "direct_absorption_at_589_nm_per_μm": 42, "efficiency_of_an_ideal_solar_cell_0.5_μm_thick_by_direct_absorption_percent": 23.8}, "ground_state": {"method": "r²SCAN+rVV10", "program": "dft", "energy_above_hull_meV_per_atom": 0, "magnetic_order": "none"}, "notes_on_the_results": {"notes": ["Every transition is moved up by 0.34 eV, which makes the least direct gap 1.30 eV, as in HSE06. The band gap in HSE06 is 1.02 eV, and without phonons nothing is absorbed between the two.", "The transition across r²SCAN+rVV10's least direct gap, at a point near k = (0.48, 0, 0), is allowed: its Kane energy 2|p|²/m is 2.20 eV, as a mean over polarisations (6.6 along a, 0.00 along b and 0.00 along c).", "Some polarisation reaches 1 per μm at 1.30 eV, and at 1.44 eV all of them do, a spread of 0.14 eV. By axis, it is first reached at 1.30 eV along a, 1.34 eV along b and 1.44 eV along c.", "Up to 8 eV, the mean ε₂, smoothed, has peaks of 16 at 1.8 eV and 7.6 at 4.0 eV.", "Light of 589 nm lies above the direct gap, so the index there is the real part of a complex one, which we haven't tested and which can change fast with the wavelength. The mean index doesn't rise from 656 nm to 486, where it is 3.31 and 2.19, so it has no Abbe number.", "Sunlight (AM1.5G) offers 47.1 mA/cm² above the band gap of 1.02 eV, of which a film 500 nm thick on a mirror, with no reflection at its front, absorbs 35.8 by direct transitions. With only the radiative loss of a perfect absorber with that gap, a film's efficiency would be 23.8%.", "Spin–orbit coupling, which is left out, narrows the least direct gap by 0.34 eV, and may move the onsets by as much. A solar cell's efficiency could be far from this one.", "The remaining notes are on the crystal's structure and ground state.", "Spin–orbit coupling narrows the gap in r²SCAN+rVV10 little, if at all. In our tests on such compounds of Pb, Bi or Po, that gap was typically 20 to 30% narrower than HSE06's, which may itself be too wide."]}, "run_times": {"this_property": ["HSE06 single point with band energies (10 atoms, 48 k-points, bands at 7 k-points): 39 s on 32 vCPUs (AMD EPYC).", "r²SCAN+rVV10 single point with independent-particle optics, 2 runs (10 atoms, 90 k-points): 37 s (1 k-point for the optics, 29 empty bands) and 14 min (77 empty bands) on 4 vCPUs (AMD EPYC).", "Together these used 81 vCPU-minutes."]}}